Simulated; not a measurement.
{"material": "amorphous TiO₂ on Ge", "family": "amorphous insulators on silicon, germanium and other cubic channels", "design": {"channel": "Ge", "host": "Ti", "guest": null, "share": 0.2, "nitrogen": 0}, "what": "one periodic stack of amorphous TiO₂ and Ge(001), with two interfaces", "formula": "Ti42Ge88O100", "method": "A stack is periodic, with two abrupt interfaces on Ge(001), and has no native oxide, interlayer, hydrogen or fixed charge. The insulator has just enough extra anions to take the electrons of the faces' cut bonds. The insulator was melted and quenched between the faces by the learned potential PET-MAD, with every mass set to 25 u, under restraints that keep the channel whole, its back bonds free of anions, the anions apart and the film unpolarised. Then r²SCAN relaxed it for up to about eight steps at one k-point, with the channel's inner planes held, and lined up the two sides by the potentials at their atoms. The insulator's edges are medians over 6 cells of the glass alone, which PET-MAD quenched and r²SCAN relaxed. They are from PBE0 with 1/ε∞ of exact exchange, in one snapshot of PET-MAD's zero-point and 300 K vibrations. The channel's edges are HSE06's at r²SCAN's lattice, with the valence edge raised as spin–orbit coupling raises r²SCAN's. The code is our DFT code, but for the channel's lattice and spin–orbit shift and the glass's ε∞, which are VASP's.", "check_against_measurements": {"summary": "This method failed its check, against internal photoemission from one group on 12 channels and photoemission from seven groups on silicon. Between channels, a change in the insulator's conduction edge over the channel's valence edge was 0.68 eV off (root mean square), where 0.5 was allowed and predicting no change gives 0.70. A change of insulator was 0.69 eV off for electrons, against 0.64, and 0.87 for holes, against 0.92. Without silica, both were about twice as far off as predicting no change. Against internal photoemission, the conduction edges of insulators other than silica lay 0.5 eV too low on silicon, on average, and 0.5 eV too high on germanium. Barriers for holes were 0.7 eV too high on average, and Al₂O₃'s and HfO₂'s on silicon 0.9 to 2.3 eV too high. Nine of the alloy channels weren't compared, SiGe among them. The channel's gap, which the barrier for electrons subtracts, is unchecked, as are the density, the permittivity and the bonds.", "properties": {}}, "caveats": ["The potential feels no long-range field, and it sets where the ions near the interface end up, and so the interface's dipole. Melting eight pairs again in r²SCAN moved their mean barriers by up to 0.7 eV, and the standard errors leave that out.", "A stack has a gap if r²SCAN gives it over 0.3 eV at its one k-point. The others are averaged in, and the mean is unsound if they are the majority.", "By our own rule, a cell is partly crystallised if its cations' strongest Bragg peak is over half a perfect crystal's. Glassy ones have 0.15 to 0.4 of it, and some lie between.", "The hybrid's gaps of these glasses can miss those of real films by about 2 eV either way. Silica's is 9.9 eV against a measured 8.9 (Afanas'ev and Stesmans, 2000)."], "this_stack": {"electron_barrier_ev": 1.222, "hole_barrier_ev": 2.82, "r2scan_gap_at_one_k_point_ev": 0.932}, "mean_of_all_stacks": {"electron_barrier_ev": 0.962, "hole_barrier_ev": 3.081, "percent_with_a_gap": 100.0}, "partly_crystallised": false, "strongest_bragg_peak_of_the_cations": 0.173, "mean_atom_of_the_channel_faces": {"bonds_to_insulator_anions": 2.0, "bonds_to_insulator_cations": 0.0, "bonds_along_the_face": 0.0, "share_with_under_four_bonds": 0.0}, "largest_force_left_ev_angstrom": 0.052, "quench_ps": 14.1, "structure_from_learned_potential": {"lattice_angstrom": [[11.361, 0.0, 0.0], [0.0, 11.361, 0.0], [0.0, 0.0, 31.725]], "sites_fractional": [["Ge", 0.9737, 0.9766, 0.4492], ["Ge", 0.2581, 0.2739, 0.4403], ["Ge", 0.0217, 0.5293, 0.4489], ["Ge", 0.2314, 0.7413, 0.4486], ["Ge", 0.5434, 0.0309, 0.4528], ["Ge", 0.7615, 0.2298, 0.4428], ["Ge", 0.4739, 0.4675, 0.4474], ["Ge", 0.7697, 0.7661, 0.4448], ["Ge", 0.1219, 0.3887, 0.3995], ["Ge", 0.382, 0.1226, 0.4071], ["Ge", 0.123, 0.8775, 0.4041], ["Ge", 0.3768, 0.6268, 0.4061], ["Ge", 0.6315, 0.3724, 0.4051], ["Ge", 0.8809, 0.1123, 0.3974], ["Ge", 0.6267, 0.88, 0.4042], ["Ge", 0.8792, 0.6272, 0.4021], ["Ge", 0.0018, 0.2515, 0.3579], ["Ge", 0.2527, 0.0016, 0.3608], ["Ge", 0.0021, 0.7526, 0.3579], ["Ge", 0.254, 0.5081, 0.3575], ["Ge", 0.5026, 0.249, 0.3598], ["Ge", 0.7475, 0.9963, 0.356], ["Ge", 0.5006, 0.7517, 0.3606], ["Ge", 0.7509, 0.5006, 0.3596], ["Ge", 0.125, 0.125, 0.3133], ["Ge", 0.375, 0.375, 0.3133], ["Ge", 0.125, 0.625, 0.3133], ["Ge", 0.375, 0.875, 0.3133], ["Ge", 0.625, 0.125, 0.3133], ["Ge", 0.875, 0.375, 0.3133], ["Ge", 0.625, 0.625, 0.3133], ["Ge", 0.875, 0.875, 0.3133], ["Ge", 0.0, 0.0, 0.2686], ["Ge", 0.25, 0.25, 0.2686], ["Ge", 0.0, 0.5, 0.2686], ["Ge", 0.25, 0.75, 0.2686], ["Ge", 0.5, 0.0, 0.2686], ["Ge", 0.75, 0.25, 0.2686], ["Ge", 0.5, 0.5, 0.2686], ["Ge", 0.75, 0.75, 0.2686], ["Ge", 0.125, 0.375, 0.2238], ["Ge", 0.375, 0.125, 0.2238], ["Ge", 0.125, 0.875, 0.2238], ["Ge", 0.375, 0.625, 0.2238], ["Ge", 0.625, 0.375, 0.2238], ["Ge", 0.875, 0.125, 0.2238], ["Ge", 0.625, 0.875, 0.2238], ["Ge", 0.875, 0.625, 0.2238], ["Ge", 0.0, 0.25, 0.179], ["Ge", 0.25, 0.0, 0.179], ["Ge", 0.0, 0.75, 0.179], ["Ge", 0.25, 0.5, 0.179], ["Ge", 0.5, 0.25, 0.179], ["Ge", 0.75, 0.0, 0.179], ["Ge", 0.5, 0.75, 0.179], ["Ge", 0.75, 0.5, 0.179], ["Ge", 0.125, 0.125, 0.1343], ["Ge", 0.375, 0.375, 0.1343], ["Ge", 0.125, 0.625, 0.1343], ["Ge", 0.375, 0.875, 0.1343], ["Ge", 0.625, 0.125, 0.1343], ["Ge", 0.875, 0.375, 0.1343], ["Ge", 0.625, 0.625, 0.1343], ["Ge", 0.875, 0.875, 0.1343], ["Ge", 0.005, 0.9999, 0.0892], ["Ge", 0.2468, 0.2494, 0.0874], ["Ge", 0.0015, 0.498, 0.0866], ["Ge", 0.2469, 0.7477, 0.0889], ["Ge", 0.5017, 0.0031, 0.09], ["Ge", 0.7478, 0.251, 0.0872], ["Ge", 0.4985, 0.5022, 0.0889], ["Ge", 0.7503, 0.7463, 0.0899], ["Ge", 0.1194, 0.3663, 0.0392], ["Ge", 0.3766, 0.1242, 0.0445], ["Ge", 0.1254, 0.8728, 0.0437], ["Ge", 0.3685, 0.6208, 0.0442], ["Ge", 0.6196, 0.3811, 0.0423], ["Ge", 0.8823, 0.1248, 0.045], ["Ge", 0.6246, 0.8734, 0.048], ["Ge", 0.8726, 0.6254, 0.0433], ["Ge", 0.973, 0.2586, 0.9914], ["Ge", 0.2765, 0.9746, 0.0018], ["Ge", 0.9755, 0.7723, 0.9999], ["Ge", 0.2629, 0.4779, 0.9972], ["Ge", 0.4715, 0.2748, 0.9991], ["Ge", 0.7731, 0.9766, 0.0068], ["Ge", 0.4803, 0.769, 0.0053], ["Ge", 0.762, 0.4886, 0.9971], ["O", 0.747, 0.2929, 0.9184], ["Ti", 0.0766, 0.7163, 0.7015], ["Ti", 0.4126, 0.3582, 0.624], ["O", 0.001, 0.0458, 0.4981], ["O", 0.0279, 0.925, 0.6562], ["Ti", 0.6629, 0.1654, 0.9287], ["Ti", 0.2225, 0.3631, 0.8317], ["Ti", 0.5906, 0.1775, 0.8325], ["O", 0.0574, 0.1646, 0.7928], ["O", 0.1506, 0.2303, 0.4774], ["O", 0.6932, 0.2831, 0.8061], ["O", 0.9631, 0.5072, 0.7963], ["O", 0.9206, 0.7919, 0.713], ["O", 0.6513, 0.1388, 0.4661], ["O", 0.3605, 0.3679, 0.9755], ["Ti", 0.3605, 0.8029, 0.8503], ["O", 0.3224, 0.9368, 0.8769], ["Ti", 0.4605, 0.951, 0.7687], ["Ti", 0.0171, 0.9513, 0.6003], ["O", 0.5039, 0.0881, 0.8008], ["O", 0.4684, 0.8403, 0.8094], ["O", 0.5561, 0.6992, 0.9649], ["Ti", 0.6287, 0.6046, 0.526], ["O", 0.6454, 0.6891, 0.8765], ["Ti", 0.233, 0.5983, 0.6092], ["Ti", 0.0241, 0.4276, 0.7476], ["O", 0.2069, 0.5377, 0.9506], ["O", 0.6311, 0.9331, 0.7522], ["O", 0.6125, 0.5798, 0.6334], ["Ti", 0.9991, 0.202, 0.88], ["O", 0.051, 0.5575, 0.7126], ["O", 0.1561, 0.1954, 0.6522], ["Ti", 0.5374, 0.6307, 0.9132], ["O", 0.9805, 0.6743, 0.6503], ["O", 0.53, 0.5527, 0.8185], ["Ti", 0.7343, 0.9421, 0.6279], ["O", 0.7083, 0.4911, 0.7815], ["O", 0.4825, 0.3475, 0.754], ["O", 0.5181, 0.9754, 0.5035], ["O", 0.2663, 0.8223, 0.494], ["O", 0.7078, 0.7192, 0.7155], ["Ti", 0.9559, 0.9768, 0.707], ["Ti", 0.6772, 0.6239, 0.8261], ["Ti", 0.9662, 0.0363, 0.8037], ["O", 0.738, 0.5266, 0.9441], ["O", 0.2831, 0.985, 0.7814], ["O", 0.0579, 0.912, 0.8182], ["O", 0.6301, 0.0964, 0.8791], ["O", 0.8719, 0.8777, 0.9818], ["O", 0.142, 0.3253, 0.7368], ["O", 0.859, 0.9765, 0.762], ["Ti", 0.259, 0.0689, 0.9015], ["O", 0.7091, 0.6952, 0.4885], ["O", 0.5416, 0.6948, 0.5601], ["O", 0.9658, 0.4798, 0.9215], ["O", 0.2811, 0.2323, 0.8054], ["O", 0.3424, 0.2041, 0.8982], ["O", 0.1331, 0.6294, 0.465], ["O", 0.2904, 0.1672, 0.722], ["Ti", 0.8309, 0.3968, 0.8087], ["O", 0.3459, 0.98, 0.5672], ["Ti", 0.1667, 0.3315, 0.6785], ["O", 0.7213, 0.5199, 0.5608], ["O", 0.9071, 0.4691, 0.6], ["Ti", 0.3205, 0.8384, 0.6767], ["O", 0.9006, 0.0951, 0.8513], ["O", 0.4432, 0.7674, 0.6453], ["O", 0.861, 0.3671, 0.9924], ["O", 0.3398, 0.2341, 0.6], ["Ti", 0.2445, 0.1047, 0.6166], ["O", 0.211, 0.6972, 0.6572], ["O", 0.8871, 0.3279, 0.8563], ["O", 0.2374, 0.7479, 0.8154], ["O", 0.1818, 0.4872, 0.7937], ["O", 0.3585, 0.5019, 0.6079], ["O", 0.7739, 0.5105, 0.855], ["Ti", 0.7629, 0.8332, 0.7522], ["Ti", 0.8205, 0.4324, 0.9038], ["O", 0.5955, 0.904, 0.5938], ["O", 0.8723, 0.8677, 0.4661], ["O", 0.0777, 0.9957, 0.7424], ["Ti", 0.1623, 0.8607, 0.7792], ["O", 0.1965, 0.8175, 0.7193], ["O", 0.9649, 0.4899, 0.4983], ["O", 0.1153, 0.0704, 0.5851], ["O", 0.7769, 0.9428, 0.686], ["O", 0.5099, 0.3152, 0.8478], ["O", 0.1388, 0.4627, 0.6409], ["O", 0.382, 0.8722, 0.9819], ["Ti", 0.6565, 0.0566, 0.7109], ["O", 0.2214, 0.0429, 0.9571], ["O", 0.4071, 0.6989, 0.8897], ["O", 0.064, 0.7206, 0.7678], ["O", 0.5755, 0.3701, 0.6013], ["O", 0.3309, 0.3587, 0.6774], ["O", 0.0309, 0.2993, 0.5511], ["O", 0.3641, 0.3666, 0.465], ["Ti", 0.0774, 0.59, 0.9218], ["O", 0.7517, 0.7481, 0.7987], ["O", 0.8862, 0.3352, 0.7537], ["O", 0.4147, 0.8729, 0.7204], ["Ti", 0.1009, 0.617, 0.8104], ["Ti", 0.9802, 0.5104, 0.651], ["O", 0.877, 0.2596, 0.4794], ["Ti", 0.5706, 0.4101, 0.7965], ["O", 0.2946, 0.7192, 0.5754], ["Ti", 0.7156, 0.4708, 0.6161], ["O", 0.8121, 0.5358, 0.6673], ["O", 0.0923, 0.8444, 0.5675], ["Ti", 0.568, 0.7291, 0.6153], ["O", 0.9834, 0.2176, 0.9381], ["Ti", 0.4221, 0.3494, 0.8982], ["Ti", 0.0134, 0.2073, 0.505], ["O", 0.1204, 0.0949, 0.8778], ["Ti", 0.5074, 0.0042, 0.56], ["O", 0.9815, 0.3665, 0.684], ["Ti", 0.4278, 0.2421, 0.715], ["O", 0.3164, 0.4342, 0.8703], ["O", 0.5026, 0.0937, 0.7194], ["O", 0.1252, 0.5517, 0.567], ["O", 0.0886, 0.6309, 0.8667], ["O", 0.5766, 0.1398, 0.5749], ["Ti", 0.0065, 0.4583, 0.5532], ["O", 0.7365, 0.773, 0.6301], ["O", 0.9259, 0.1324, 0.6902], ["O", 0.71, 0.0551, 0.9653], ["O", 0.5109, 0.2556, 0.6621], ["O", 0.2877, 0.9769, 0.6491], ["O", 0.5113, 0.4741, 0.9173], ["Ti", 0.2472, 0.8479, 0.5508], ["O", 0.0278, 0.7155, 0.9522], ["O", 0.7607, 0.304, 0.6434], ["Ti", 0.8482, 0.264, 0.6974], ["O", 0.5308, 0.5128, 0.4955], ["O", 0.6469, 0.0727, 0.6498], ["O", 0.8553, 0.9813, 0.595], ["O", 0.7179, 0.1961, 0.7227], ["Ti", 0.6263, 0.2224, 0.6239], ["Ti", 0.8138, 0.6986, 0.675], ["O", 0.1039, 0.3224, 0.8626], ["O", 0.525, 0.2316, 0.949], ["Ti", 0.2065, 0.1331, 0.7703]]}, "structure_after_r2scan": {"lattice_angstrom": [[11.361, 0.0, 0.0], [0.0, 11.361, 0.0], [0.0, 0.0, 31.725]], "sites_fractional": [["Ge", 0.9729, 0.9766, 0.4484], ["Ge", 0.2586, 0.2746, 0.4398], ["Ge", 0.0218, 0.527, 0.4479], ["Ge", 0.2278, 0.7361, 0.4472], ["Ge", 0.5405, 0.0293, 0.4516], ["Ge", 0.7547, 0.2269, 0.4426], ["Ge", 0.4724, 0.4661, 0.4462], ["Ge", 0.7702, 0.7678, 0.445], ["Ge", 0.1223, 0.3869, 0.3991], ["Ge", 0.3803, 0.1222, 0.4072], ["Ge", 0.1222, 0.8761, 0.4041], ["Ge", 0.3758, 0.6254, 0.4059], ["Ge", 0.6294, 0.3717, 0.4048], ["Ge", 0.8784, 0.1132, 0.3978], ["Ge", 0.6265, 0.879, 0.4043], ["Ge", 0.8776, 0.6265, 0.4028], ["Ge", 0.0008, 0.2507, 0.3574], ["Ge", 0.2521, 0.0007, 0.3601], ["Ge", 0.0007, 0.7515, 0.3576], ["Ge", 0.2531, 0.5074, 0.3568], ["Ge", 0.5018, 0.2477, 0.3593], ["Ge", 0.7472, 0.9955, 0.3557], ["Ge", 0.5001, 0.7509, 0.3598], ["Ge", 0.75, 0.5001, 0.359], ["Ge", 0.125, 0.125, 0.3133], ["Ge", 0.375, 0.375, 0.3133], ["Ge", 0.125, 0.625, 0.3133], ["Ge", 0.375, 0.875, 0.3133], ["Ge", 0.625, 0.125, 0.3133], ["Ge", 0.875, 0.375, 0.3133], ["Ge", 0.625, 0.625, 0.3133], ["Ge", 0.875, 0.875, 0.3133], ["Ge", 0.0, 0.0, 0.2686], ["Ge", 0.25, 0.25, 0.2686], ["Ge", 0.0, 0.5, 0.2686], ["Ge", 0.25, 0.75, 0.2686], ["Ge", 0.5, 0.0, 0.2686], ["Ge", 0.75, 0.25, 0.2686], ["Ge", 0.5, 0.5, 0.2686], ["Ge", 0.75, 0.75, 0.2686], ["Ge", 0.125, 0.375, 0.2238], ["Ge", 0.375, 0.125, 0.2238], ["Ge", 0.125, 0.875, 0.2238], ["Ge", 0.375, 0.625, 0.2238], ["Ge", 0.625, 0.375, 0.2238], ["Ge", 0.875, 0.125, 0.2238], ["Ge", 0.625, 0.875, 0.2238], ["Ge", 0.875, 0.625, 0.2238], ["Ge", 0.0, 0.25, 0.179], ["Ge", 0.25, 0.0, 0.179], ["Ge", 0.0, 0.75, 0.179], ["Ge", 0.25, 0.5, 0.179], ["Ge", 0.5, 0.25, 0.179], ["Ge", 0.75, 0.0, 0.179], ["Ge", 0.5, 0.75, 0.179], ["Ge", 0.75, 0.5, 0.179], ["Ge", 0.125, 0.125, 0.1343], ["Ge", 0.375, 0.375, 0.1343], ["Ge", 0.125, 0.625, 0.1343], ["Ge", 0.375, 0.875, 0.1343], ["Ge", 0.625, 0.125, 0.1343], ["Ge", 0.875, 0.375, 0.1343], ["Ge", 0.625, 0.625, 0.1343], ["Ge", 0.875, 0.875, 0.1343], ["Ge", 0.0045, 0.9998, 0.09], ["Ge", 0.2474, 0.2491, 0.0885], ["Ge", 0.0018, 0.4976, 0.0874], ["Ge", 0.2465, 0.7477, 0.0897], ["Ge", 0.5017, 0.0027, 0.0903], ["Ge", 0.7488, 0.2507, 0.0879], ["Ge", 0.4986, 0.5025, 0.0899], ["Ge", 0.7488, 0.748, 0.0905], ["Ge", 0.1215, 0.366, 0.0402], ["Ge", 0.3758, 0.1243, 0.045], ["Ge", 0.1243, 0.8725, 0.0443], ["Ge", 0.3692, 0.6217, 0.0453], ["Ge", 0.6208, 0.3813, 0.0435], ["Ge", 0.8821, 0.1243, 0.0456], ["Ge", 0.6234, 0.8734, 0.0473], ["Ge", 0.8725, 0.6263, 0.0448], ["Ge", 0.9756, 0.2581, 0.9932], ["Ge", 0.2739, 0.9758, 0.0033], ["Ge", 0.9735, 0.7723, 0.0015], ["Ge", 0.2641, 0.4795, 0.9994], ["Ge", 0.4724, 0.2767, 0.0017], ["Ge", 0.773, 0.9778, 0.0077], ["Ge", 0.4776, 0.7686, 0.0057], ["Ge", 0.7658, 0.4866, 0.9999], ["O", 0.751, 0.2949, 0.9225], ["Ti", 0.0666, 0.7203, 0.6974], ["Ti", 0.4076, 0.355, 0.6225], ["O", 0.0051, 0.0463, 0.4974], ["O", 0.0233, 0.9104, 0.6566], ["Ti", 0.664, 0.1681, 0.93], ["Ti", 0.2262, 0.3688, 0.8369], ["Ti", 0.5821, 0.18, 0.8331], ["O", 0.06, 0.1601, 0.788], ["O", 0.1489, 0.2343, 0.4769], ["O", 0.6875, 0.2861, 0.808], ["O", 0.9693, 0.4968, 0.7957], ["O", 0.9093, 0.7873, 0.7126], ["O", 0.6466, 0.1362, 0.467], ["O", 0.3645, 0.3717, 0.9772], ["Ti", 0.3554, 0.8046, 0.8497], ["O", 0.3211, 0.9374, 0.8775], ["Ti", 0.4554, 0.9486, 0.7689], ["Ti", 0.0113, 0.9438, 0.6007], ["O", 0.4994, 0.0858, 0.8012], ["O", 0.4662, 0.8379, 0.8097], ["O", 0.5455, 0.6968, 0.9638], ["Ti", 0.6269, 0.6055, 0.5246], ["O", 0.6418, 0.6897, 0.8781], ["Ti", 0.2271, 0.5968, 0.6082], ["Ti", 0.0023, 0.4319, 0.7429], ["O", 0.2052, 0.5424, 0.9538], ["O", 0.6236, 0.9311, 0.7512], ["O", 0.6059, 0.5752, 0.6332], ["Ti", 0.9977, 0.2046, 0.8808], ["O", 0.0265, 0.5662, 0.7103], ["O", 0.1521, 0.1949, 0.656], ["Ti", 0.5273, 0.6316, 0.9119], ["O", 0.9683, 0.6723, 0.6466], ["O", 0.5282, 0.5529, 0.8209], ["Ti", 0.7257, 0.9364, 0.6271], ["O", 0.7073, 0.4935, 0.783], ["O", 0.4834, 0.3486, 0.7535], ["O", 0.512, 0.9693, 0.502], ["O", 0.2628, 0.8188, 0.4928], ["O", 0.6994, 0.7124, 0.7159], ["Ti", 0.9443, 0.9714, 0.7056], ["Ti", 0.6752, 0.6249, 0.8276], ["Ti", 0.9622, 0.0357, 0.8015], ["O", 0.7439, 0.5247, 0.9469], ["O", 0.2809, 0.9814, 0.7809], ["O", 0.0529, 0.9153, 0.8181], ["O", 0.6268, 0.1042, 0.8798], ["O", 0.8705, 0.8775, 0.9832], ["O", 0.1403, 0.3606, 0.7384], ["O", 0.8521, 0.9724, 0.7615], ["Ti", 0.2582, 0.068, 0.9031], ["O", 0.7108, 0.6992, 0.4899], ["O", 0.5339, 0.6927, 0.5584], ["O", 0.9672, 0.475, 0.9246], ["O", 0.2822, 0.2353, 0.811], ["O", 0.3504, 0.1959, 0.9016], ["O", 0.1302, 0.6269, 0.4662], ["O", 0.2798, 0.1863, 0.7262], ["Ti", 0.8294, 0.3965, 0.8093], ["O", 0.3395, 0.9721, 0.5666], ["Ti", 0.1683, 0.3352, 0.6812], ["O", 0.7188, 0.5202, 0.5603], ["O", 0.9, 0.458, 0.5991], ["Ti", 0.3165, 0.8363, 0.6763], ["O", 0.9036, 0.0993, 0.8495], ["O", 0.4353, 0.7618, 0.6439], ["O", 0.866, 0.3668, 0.9994], ["O", 0.331, 0.2316, 0.6001], ["Ti", 0.2354, 0.1057, 0.6196], ["O", 0.2007, 0.6973, 0.6551], ["O", 0.8822, 0.3287, 0.8577], ["O", 0.2304, 0.752, 0.8163], ["O", 0.2087, 0.5031, 0.8037], ["O", 0.3524, 0.4988, 0.6075], ["O", 0.7764, 0.5141, 0.8557], ["Ti", 0.7549, 0.8299, 0.7513], ["Ti", 0.8207, 0.4359, 0.9052], ["O", 0.5883, 0.8986, 0.5933], ["O", 0.8717, 0.8696, 0.4667], ["O", 0.066, 0.9801, 0.7408], ["Ti", 0.1509, 0.8579, 0.7769], ["O", 0.1923, 0.8119, 0.7178], ["O", 0.9627, 0.4828, 0.497], ["O", 0.1061, 0.0668, 0.5889], ["O", 0.7674, 0.939, 0.6856], ["O", 0.5009, 0.3178, 0.8479], ["O", 0.1364, 0.4632, 0.6448], ["O", 0.3792, 0.8734, 0.9835], ["Ti", 0.6444, 0.0543, 0.7094], ["O", 0.2161, 0.0407, 0.9581], ["O", 0.3955, 0.6958, 0.8883], ["O", 0.0619, 0.7181, 0.7681], ["O", 0.5699, 0.3659, 0.5993], ["O", 0.3317, 0.361, 0.6773], ["O", 0.028, 0.2931, 0.5509], ["O", 0.3624, 0.3681, 0.4653], ["Ti", 0.0757, 0.5892, 0.9238], ["O", 0.7456, 0.7493, 0.799], ["O", 0.872, 0.3315, 0.7529], ["O", 0.41, 0.87, 0.72], ["Ti", 0.1089, 0.6199, 0.8129], ["Ti", 0.9738, 0.5079, 0.6485], ["O", 0.8691, 0.2567, 0.4799], ["Ti", 0.5683, 0.4122, 0.7971], ["O", 0.2881, 0.7138, 0.5737], ["Ti", 0.7083, 0.4666, 0.6144], ["O", 0.8057, 0.5283, 0.6665], ["O", 0.087, 0.8419, 0.5666], ["Ti", 0.5598, 0.7238, 0.6136], ["O", 0.9846, 0.2179, 0.9396], ["Ti", 0.4261, 0.3452, 0.9024], ["Ti", 0.0102, 0.2075, 0.5026], ["O", 0.1228, 0.1027, 0.8779], ["Ti", 0.4993, 0.9965, 0.5581], ["O", 0.9731, 0.3627, 0.6833], ["Ti", 0.4242, 0.2468, 0.7145], ["O", 0.3078, 0.4267, 0.8818], ["O", 0.4909, 0.0941, 0.7195], ["O", 0.1144, 0.544, 0.5694], ["O", 0.0817, 0.6311, 0.8686], ["O", 0.5653, 0.1332, 0.5738], ["Ti", 0.9989, 0.45, 0.5519], ["O", 0.7266, 0.7679, 0.6304], ["O", 0.9187, 0.1281, 0.6894], ["O", 0.7116, 0.0557, 0.9653], ["O", 0.5057, 0.2521, 0.6608], ["O", 0.2853, 0.9777, 0.6506], ["O", 0.5188, 0.4729, 0.9165], ["Ti", 0.2416, 0.8437, 0.5489], ["O", 0.0225, 0.713, 0.9537], ["O", 0.7529, 0.298, 0.6422], ["Ti", 0.8398, 0.2599, 0.6957], ["O", 0.5337, 0.5118, 0.494], ["O", 0.6375, 0.0685, 0.6487], ["O", 0.8494, 0.9754, 0.5957], ["O", 0.71, 0.1907, 0.7218], ["Ti", 0.6188, 0.2169, 0.6216], ["Ti", 0.8038, 0.6907, 0.6747], ["O", 0.097, 0.3267, 0.8617], ["O", 0.5282, 0.2355, 0.9514], ["Ti", 0.2142, 0.134, 0.7756]]}, "definitions": "The barrier for holes is the channel's valence edge less the insulator's, and that for electrons is the insulator's conduction edge less the channel's. By our own rule, the glass's valence edge passes over one filled level for every 20 anions, which in oxides usually puts it 0.2 to 0.7 eV under the highest, and with nitrogen can put it further. Its conduction edge passes over up to as many empty levels that are spread over fewer than ten atoms.", "run_times": ["r²SCAN and HSE06 on the channel's crystal in our DFT code (8 atoms): 44 s on 16 vCPUs (Intel Xeon).", "melt, quench and vibrations of the glass with PET-MAD, 6 runs (105 atoms): 1,273 to 3,228 s each on 4 vCPUs (AMD EPYC, Intel Xeon).", "r²SCAN relaxation of the glass in our DFT code, 6 runs (105 atoms): 143 to 1,404 s each on 16 vCPUs (AMD EPYC, Intel Xeon).", "levels of the glass in our DFT code, once with HSE06 and twice with dielectric-dependent PBE0, 6 runs (105 atoms): 282 to 732 s each on 16 vCPUs (AMD EPYC).", "melt and quench of the insulator on the channel with PET-MAD, 10 runs (230 atoms): 546 to 1,151 s each on 16 vCPUs (AMD EPYC, Intel Xeon).", "r²SCAN relaxation of the stack in our DFT code, 10 runs (230 atoms): 224 to 449 s each on 16 vCPUs (AMD EPYC, Intel Xeon)."]}